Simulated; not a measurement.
{"formula": "RbKMg2Sb2", "space_group": "P4mm", "property": "refractive index and optical absorption", "method": {"name": "r²SCAN+rVV10 by independent particles, moved to HSE06's gap, without excitons, local fields, phonons or spin–orbit coupling", "program": "dft", "known_error": "In our tests on 54 crystals with direct gaps over 1.2 eV, it missed the refractive index measured below the gap by 3% on average, while Abbe numbers were about a quarter too high, and absorption near the edge was often only half the measured."}, "notes": ["If p, d or f levels of Sb form a band edge, spin–orbit coupling mixes them, which can brighten a weak or forbidden transition, though not one that parity forbids, and can shrink the spread between polarisations.", "The onsets share the error of HSE06's gap. In our tests on 150 semiconductors to which it gave 1 to 4 eV, HSE06 missed the measured gap by 0.3 eV on average, and was up to about 1 eV too narrow in ionic ones.", "The remaining notes are on the crystal's structure and ground state.", "The gap in r²SCAN+rVV10 is typically 20 to 30% too narrow, by our tests.", "With spin–orbit coupling a gap in r²SCAN+rVV10 is usually too narrow, so it needn't be nearer the real one than the gap without."], "caution": "Some of these results are doubtful; see the notes after them.", "values": {"refractive_index_at_long_wavelengths": 2.68, "electronic_permittivity": 7.19, "refractive_index_at_589_nm": 3.18, "refractive_index_at_589_nm_by_polarisation": {"across c": 3.25, "along c": 3.04}, "birefringence_at_long_wavelengths": 0.08, "birefringence_at_589_nm": 0.203, "abbe_number": null, "onset_of_direct_absorption_at_1_per_μm_eV": 2.04, "onset_above_band_gap_eV": 0.29, "onset_of_direct_absorption_at_10_per_μm_eV": 2.81, "direct_absorption_at_589_nm_per_μm": 1.5, "efficiency_of_an_ideal_solar_cell_0.5_μm_thick_by_direct_absorption_percent": 18.0}, "structure": {"cell": {"a": 4.833, "c": 8.353}, "sites": [["Rb", "1a", 0, 0, 0], ["K", "1b", 0.5, 0.5, 0.2944], ["Mg", "2c", 0.5, 0, 0.6414], ["Sb", "1a", 0, 0, 0.4455], ["Sb", "1b", 0.5, 0.5, 0.8361]], "relaxed_in": "r²SCAN+rVV10", "starting_structure": "a calculated one from the Open Quantum Materials Database"}, "ground_state": {"method": "r²SCAN+rVV10", "program": "dft", "energy_above_hull_meV_per_atom": 3, "magnetic_order": "none"}, "notes_on_the_results": {"notes": ["Every transition is moved up by 0.16 eV, which makes the least direct gap 1.80 eV, as in HSE06. The band gap in HSE06 is 1.76 eV, and without phonons nothing is absorbed between the two.", "The transition across r²SCAN+rVV10's least direct gap, at Γ, is forbidden or nearly so: its Kane energy 2|p|²/m is under 0.01 eV. The first transition at that point whose mean Kane energy is 1 eV or more lies 0.19 eV higher.", "Some polarisation reaches 1 per μm at 2.02 eV, and at 2.45 eV all of them do, a spread of 0.43 eV. By axis, it is first reached at 2.02 eV across c and 2.45 eV along c.", "Up to 9 eV, the mean ε₂, smoothed by 0.1 eV, has a peak of 19 at 3.7 eV.", "Light of 589 nm lies above the direct gap, so the index there is the real part of a complex one, which we haven't tested and which can change fast with the wavelength. The mean index rises by 0.4602 from 656 to 486 nm, for an Abbe number of 4.7, which doesn't count, since the crystal absorbs at or near those wavelengths.", "Sunlight (AM1.5G) offers 20.8 mA/cm² above the band gap of 1.76 eV, of which a film 500 nm thick on a mirror, with no reflection at its front, absorbs 13.5. With only the radiative loss of a perfect absorber with that gap, a film's efficiency would be 18.0%.", "Spin–orbit coupling, which is left out, narrows the least direct gap by 0.21 eV, and may move the onsets by as much. The absorption at 589 nm could then be much stronger."]}, "run_times": {"this_property": ["HSE06 single point with band energies (6 atoms, 75 k-points, bands at 4 k-points): 25 s on 16 vCPUs (Intel Xeon).", "r²SCAN+rVV10 single point with independent-particle optics (6 atoms, 96 k-points, 48-point k-mesh for the optics, 69 bands, k·p interpolation between the k-points): 29 s on 4 vCPUs (AMD EPYC).", "r²SCAN+rVV10 single point with independent-particle optics (6 atoms, 96 k-points, 1 k-point for the optics, 13 empty bands): 14 s on 4 vCPUs (AMD EPYC).", "Together these used 9.5 vCPU-minutes."]}}